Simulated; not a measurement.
{"formula": "K2Ce2MgSe6", "space_group": "C2/m", "property": "orbital make-up of the electronic states", "method": {"name": "r²SCAN+rVV10, with Löwdin's projections of the states", "program": "our DFT code", "known_error": "In our tests on 61 crystals, our DFT code and VASP agreed within 0.05 eV on a centre and 1 point on a share nine times in ten, but another choice of orbitals often changes a share by 10 to 60% of itself, and typically moves a centre by 0.1 eV, or by 0.3 for an early metal's d and 0.7 for a metal's p."}, "notes": ["Our DFT code projects the states on free atoms' orbitals, made orthogonal by Löwdin's method, and our own script averages over energy, so counts and shares are approximate.", "A shell's centre is the mean energy of the middle 80% of its filled states, over all its element's atoms, and its marks are the means around their 10% and 90% points. Its count includes its share of the bonds, so a formally empty shell has one too.", "Energies are from the valence-band top, and states are counted down to −12 eV, or −17 for K 3p, Ce 5d and Se 4p. A shell may have gaps between its marks, so its centre is a mean and needn't be a level. Weight in a distant band can pull a mark far out, and the centre too.", "The shares of the highest filled and the lowest empty state are means over any states that are degenerate with them. Those within 0.3 eV can differ, since a flatter band nearby can outweigh that state.", "The rest of the states lies in shells that aren't named, such as most elements' outer s, or in no orbital, as between the atoms. Most metals' empty p shells aren't projected on, so their neighbours' counts and shares take in part of that weight.", "The d shell of Ce is wide enough to take in part of the neighbours' states, so its weight in the filled states can be too high.", "These states are calculated without spin–orbit coupling, which would split Ce 4f and Se 4p.", "The remaining notes are on the crystal's structure and ground state.", "r²SCAN leaves the 4f electron of trivalent Ce at the Fermi level, which can make an insulator a metal. A partly filled 4f shell has several states in r²SCAN, and a calculation can end in one that is up to 0.1 eV per atom above the lowest.", "The gap in r²SCAN+rVV10 is typically 20 to 30% too narrow, by our tests."], "caution": "The crystal's structure or ground state is in some doubt; see the notes after the results.", "values": {"filled_shells": {"K 3p": {"electrons_per_atom": 6.0, "centre_eV": -12.8, "lower_mark_eV": -12.9, "upper_mark_eV": -12.6}, "Ce 5d": {"electrons_per_atom": 2.1, "centre_eV": null, "lower_mark_eV": null, "upper_mark_eV": -0.7}, "Ce 4f": {"electrons_per_atom": 1.0, "centre_eV": -0.38, "lower_mark_eV": -1.2, "upper_mark_eV": -0.1}, "Se 4p": {"electrons_per_atom": 4.7, "centre_eV": -1.08, "lower_mark_eV": -2.3, "upper_mark_eV": -0.2}}, "shares_within_0.3_eV_of_the_valence_band_top_percent": {"Se 4p": 80, "Ce 4f": 16, "Ce 5d": 2, "the rest": 2}, "shares_within_0.3_eV_of_the_conduction_band_bottom_percent": {"Ce 4f": 97, "Se 4p": 2, "Ce 5d": 1, "the rest": 1}, "shares_of_the_highest_filled_state_percent": {"Se 4p": 66, "Ce 4f": 32, "the rest": 1}, "shares_of_the_lowest_empty_state_percent": {"Ce 4f": 100}}, "structure": {"cell": {"a": 7.156, "b": 12.372, "c": 8.01, "beta": 107.19}, "sites": [["K", "4g", 0, 0.1662, 0], ["Ce", "4h", 0, 0.3337, 0.5], ["Mg", "2c", 0, 0, 0.5], ["Se", "4i", 0.2589, 0, 0.3008], ["Se", "8j", 0.2318, 0.1652, 0.7015]], "relaxed_in": "r²SCAN+rVV10", "starting_structure": "a calculated one from the Alexandria database"}, "ground_state": {"method": "r²SCAN+rVV10", "program": "our DFT code", "energy_above_hull_meV_per_atom": 70, "magnetic_order": "none"}, "notes_on_the_results": {"notes": ["Part of Ce 5d lies far down, among the s bands, which pull its lower mark down to −10.9 eV, and can pull its centre too, which comes out at −2.53 eV, so neither is given as a value.", "The highest energy at which K 3p holds most of the states is −12.71 eV, and the next band begins 0.85 eV above that.", "The remaining notes are on the crystal's structure and ground state.", "Its Ce comes out tetravalent, with no moment, which is doubtful in a compound without N, O, F or Cl: in our tests Ce was trivalent in all 30 such compounds that had a gap and a measured structure, though most of their formulas ask for that. So the real crystal, if it exists, may have moments on Ce, and then a narrower gap or none, whatever the method's usual error."]}, "run_times": {"this_property": ["Our DFT code, r²SCAN+rVV10 single point with density of states (11 atoms, 100 k-points, 800-point k-mesh for the density of states): 68 s on 16 vCPUs (Intel Xeon)."]}}